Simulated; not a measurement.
{"formula": "RuSb2", "space_group": "Pnnm", "property": "Seebeck coefficient against doping and temperature", "of": {"carriers": "electrons"}, "method": {"name": "Boltzmann equation at a constant relaxation time, on HSE06's bands with spin–orbit coupling, as our own script fitted them to its levels and r²SCAN's", "program": "The DFT code and BoltzTraP2 26.3.1", "known_error": "In our tests on 16 doped crystals with gaps under 1 eV in r²SCAN, it missed 66 measured coefficients by 20 μV/K in the median, and nine in ten by under 70."}, "notes": ["BoltzTraP2 interpolated the bands from 493 k-points that symmetry leaves distinct, and misses further points near the edges by about 2 meV.", "In an intermetallic compound of a transition metal, HSE06 can make the gap far too wide.", "The undoped values hang on the gap, and the coefficient above all on the assumption that electrons and holes have the same relaxation time. At 300 K they hold only for a perfect crystal, since a real one's defects can outnumber so few carriers.", "Each mass is that of one parabolic band with as many electrons and the same conductivity or Seebeck coefficient. Those are of the electrons alone, and count the undoped crystal's own among them.", "The values without an axis are for grains of all orientations side by side.", "While one sign of carrier conducts, the coefficient depends on how the relaxation time changes with energy, and not on its length. The second set of values has scattering in proportion to the density of states, which in doped crystals missed measurements by more, nearly always falling short, and sometimes had the wrong sign.", "The highest power factor is sought among the dopings of 10¹⁷ to 10²¹ per cm³ that give the coefficient the carriers' own sign, and leave the Fermi level within 0.5 eV of the gap.", "Doping only moves the Fermi level in the static crystal's bands, which is crude at 10²¹ per cm³. Phonon drag and polarons are left out, and whether the crystal can be so doped or so heated isn't calculated."], "caution": "Some of these results are doubtful; see the notes after them.", "values": {"net_doping_per_cm3": [1e+18, 1e+19, 1e+20, 1e+21], "seebeck_coefficient_microvolt_per_K": {"300 K": [-507, -311, -134, -36], "600 K": [-327, -399, -214, -72], "900 K": [99, -201, -263, -109]}, "seebeck_coefficient_with_scattering_by_density_of_states_microvolt_per_K": {"300 K": [-455, -261, -96, -14], "600 K": [-206, -343, -164, -29], "900 K": [70, -166, -204, -47]}, "seebeck_coefficient_by_axis_microvolt_per_K": {"a": {"300 K": [-503, -307, -131, -35], "600 K": [-365, -396, -210, -70], "900 K": [44, -235, -259, -105]}, "b": {"300 K": [-508, -312, -135, -39], "600 K": [-15, -392, -216, -77], "900 K": [345, 57, -259, -114]}, "c": {"300 K": [-509, -313, -137, -36], "600 K": [-448, -403, -215, -73], "900 K": [-86, -309, -266, -110]}}, "conductivity_over_relaxation_time_1e18_per_ohm_m_s": {"300 K": [0.045, 0.44, 4.3, 39], "600 K": [0.062, 0.43, 4.2, 37], "900 K": [0.55, 0.64, 4.0, 35]}, "conductivity_over_relaxation_time_by_axis_1e18_per_ohm_m_s": {"a": {"300 K": [0.051, 0.51, 4.9, 41], "600 K": [0.067, 0.48, 4.7, 40], "900 K": [0.54, 0.68, 4.4, 38]}, "b": {"300 K": [0.02, 0.2, 2.0, 18], "600 K": [0.04, 0.2, 1.9, 18], "900 K": [0.54, 0.43, 1.9, 17]}, "c": {"300 K": [0.062, 0.62, 6.2, 56], "600 K": [0.08, 0.61, 6.1, 55], "900 K": [0.56, 0.82, 5.8, 52]}}, "undoped_seebeck_coefficient_microvolt_per_K": {"300 K": 219, "600 K": 162, "900 K": 140}, "undoped_seebeck_coefficient_with_scattering_by_density_of_states_microvolt_per_K": {"300 K": 537, "600 K": 227, "900 K": 100}, "undoped_seebeck_coefficient_by_axis_microvolt_per_K": {"a": {"300 K": 108, "600 K": 94, "900 K": 86}, "b": {"300 K": 685, "600 K": 449, "900 K": 368}, "c": {"300 K": -158, "600 K": -77, "900 K": -44}}, "undoped_conductivity_over_relaxation_time_1e18_per_ohm_m_s": {"300 K": 0.00011, "600 K": 0.051, "900 K": 0.55}, "undoped_conductivity_over_relaxation_time_by_axis_1e18_per_ohm_m_s": {"a": {"300 K": 0.00011, "600 K": 0.05, "900 K": 0.54}, "b": {"300 K": 0.00011, "600 K": 0.053, "900 K": 0.57}, "c": {"300 K": 0.00011, "600 K": 0.049, "900 K": 0.55}}, "undoped_carriers_of_each_sign_per_cm3": {"300 K": 940000000000000.0, "600 K": 4.5e+17, "900 K": 5.3e+18}, "fermi_level_above_the_conduction_band_bottom_eV": {"300 K": [-0.09, -0.03, 0.06, 0.29], "600 K": [-0.22, -0.11, 0.03, 0.28], "900 K": [-0.26, -0.2, -0.03, 0.26]}, "conductivity_mass_in_electron_masses": {"300 K": [0.63, 0.63, 0.65, 0.73], "600 K": [0.66, 0.66, 0.67, 0.75], "900 K": [0.69, 0.69, 0.7, 0.79]}, "seebeck_mass_in_electron_masses": {"300 K": [1.1, 1.1, 1.1, 1.2], "600 K": [1.1, 1.1, 1.2, 1.2], "900 K": [1.2, 1.2, 1.2, 1.3]}, "highest_power_factor_over_relaxation_time_1e10_W_per_m_K2_s": {"300 K": 7.9, "600 K": 23, "900 K": 42}, "doping_at_that_power_factor_per_cm3": {"300 K": 1e+20, "600 K": 3e+20, "900 K": 7e+20}, "seebeck_coefficient_at_that_power_factor_microvolt_per_K": {"300 K": -125, "600 K": -130, "900 K": -125}, "gap_of_these_bands_eV": 0.52}, "structure": {"cell": {"a": 5.979, "b": 6.714, "c": 3.214}, "sites": [["Ru", "2a", 0, 0, 0], ["Sb", "4g", 0.1825, 0.3588, 0]], "relaxed_in": "r²SCAN", "starting_structure": "a measured one from the Crystallography Open Database"}, "ground_state": {"method": "r²SCAN", "program": "dft", "energy_above_hull_meV_per_atom": 0, "magnetic_order": "none"}, "notes_on_the_results": {"notes": ["The bands are r²SCAN's, corrected by a fit to HSE06's own levels at 54 k-points. Near the edges the fit misses a point that is left out of it by about 8 meV, on average.", "The bands have a gap of 0.52 eV, against a gap of 0.18 eV in r²SCAN with spin–orbit coupling. HSE06 was made self-consistent on a thin k-mesh, which can widen a narrow gap by about 0.05 eV.", "Within 0.3 eV of their bottom, the conduction bands have minima at a point near k = (0, 0, 0.27) (2 valleys). Here k is in the reciprocal axes of the conventional cell. Valleys with a barrier of under 15 meV between them count as one.", "The undoped crystal's own electrons and holes change the coefficient by 10 μV/K or more up to 10¹⁸ per cm³ at 600 K and up to 10¹⁹ at 900 K, and the second set's often at heavier doping and lower temperature too. Those values, of which some even have their sign reversed, hang on the gap, and on giving electrons and holes the same relaxation time.", "The remaining notes are on the crystal's structure and ground state.", "In r²SCAN, a gap as narrow as this crystal's is often half the real one, or less."]}, "run_times": {"this_property": ["r²SCAN+SOC single point with band energies, 6 runs (6 atoms, 160 k-points): from 15 s to 20 s (both of those: bands at 117 k-points) on 16 vCPUs (AMD EPYC), summing to 96 s.", "r²SCAN+SOC single point with band energies, 2 runs (6 atoms, 160 k-points): 18 s (bands at 12 k-points) and 22 s (bands at 3 k-points) on 4 vCPUs (AMD EPYC).", "Gaussian-process model of a hybrid's correction to the bands, 4 runs: 1 to 2 s each on 4 vCPUs (Intel Xeon), summing to 5 s.", "HSE06+SOC single point with band energies, 3 runs (6 atoms, 45 k-points, light settings): from 60 s (bands at 12 k-points) to 71 s (bands at 18 k-points) on 16 vCPUs (AMD EPYC), summing to 3.3 min.", "BoltzTraP2, band interpolation and Boltzmann transport (6 atoms, 8 bands, 493 irreducible k-points): 5 s on 4 vCPUs (AMD EPYC).", "BoltzTraP2, band interpolation and search for valleys (6 atoms, 8 bands, 493 irreducible k-points): 4 s on 4 vCPUs (AMD EPYC).", "Together these used 82 vCPU-minutes."]}}